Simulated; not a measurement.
{"formula": "Sc2RhAu6", "space_group": "C2/m", "property": "electric field gradients and quadrupole couplings", "method": {"name": "r²SCAN", "program": "dft", "known_error": "These runs use's own PAW data, which differ from the ground state's."}, "notes": ["The gradients are for atoms at rest. Vzz is the tensor's principal value of largest size. A coupling is the size of eQVzz/h, for the isotope's tabulated quadrupole moment Q (Stone, IAEA, INDC(NDS)-0833, 2021). A site's number counts its element's sites in the structure's order.", "Spin–orbit coupling is left out, which can move the gradients at and beside Au. In our tests it moved some heavy elements' by next to nothing, and Bi's in Bi₂Se₃ by over half."], "caution": "Some of these results are doubtful; see the notes after them.", "structure": {"cell": {"a": 12.934, "b": 3.881, "c": 6.68, "beta": 110.86}, "sites": [["Sc", "4i", 0.4439, 0, 0.6958], ["Rh", "2a", 0, 0, 0], ["Au", "4i", 0.1031, 0, 0.664], ["Au", "4i", 0.2235, 0, 0.3365], ["Au", "4i", 0.3349, 0, 0.9961]], "relaxed_in": "r²SCAN", "starting_structure": "a calculated one from the Alexandria database"}, "values": {"sites": {"Sc": {"Vzz_1e21_V_per_m2": 0.75, "asymmetry": 0.28, "isotope": "45Sc", "quadrupole_coupling_size_MHz": 3.99, "highest_NQR_line_MHz": 0.848}, "Rh": {"Vzz_1e21_V_per_m2": -9.72, "asymmetry": 0.62}, "Au1": {"Vzz_1e21_V_per_m2": -15.6, "asymmetry": 0.95, "Vzz_axis": "towards a neighbouring Au", "isotope": "197Au", "quadrupole_coupling_size_MHz": 206, "highest_NQR_line_MHz": 118}, "Au2": {"Vzz_1e21_V_per_m2": -8.61, "asymmetry": 0.99, "isotope": "197Au", "quadrupole_coupling_size_MHz": 114, "highest_NQR_line_MHz": 65.6}, "Au3": {"Vzz_1e21_V_per_m2": -6.16, "asymmetry": 0.89, "Vzz_axis": "along b", "isotope": "197Au", "quadrupole_coupling_size_MHz": 81.5, "highest_NQR_line_MHz": 45.8}}}, "ground_state": {"method": "r²SCAN", "program": "dft", "energy_above_hull_meV_per_atom": 45, "magnetic_order": "none"}, "notes_on_the_results": {"notes": ["By Löwdin's projections in the DFT code, Au1's d orbitals hold 9.68 electrons, and dxy + dx²−y² − (dxz + dyz)/2 − dz² is −0.01, with z along the axis of Vzz; Au2's d orbitals hold 9.69 electrons, and dxy + dx²−y² − (dxz + dyz)/2 − dz² is 0.00, with z along the axis of Vzz; Au3's d orbitals hold 9.68 electrons, and dxy + dx²−y² − (dxz + dyz)/2 − dz² is −0.02, with z along the axis of Vzz. These counts move charge from anions to cations, so they compare only between sites with like neighbours, and to about 0.03 electron. A positive imbalance makes Vzz more positive, but uneven p orbitals, which aren't counted, often outweigh it.", "The gradient at Au1, Au2 and Au3 is less sure than the known error says. Those of linear gold(I) were 11 to 38% too small, and those of square-planar gold(III) up to 1.9 mm/s off, most of all where the measured one is near zero.", "At Sc and Rh, a coarser mesh of k-points may change the gradient by up to a quarter, or by 0.04 × 10²¹ V/m² where it is small.", "Where the asymmetry is near 1, Vzz's sign and axis say little."]}, "run_times": {"this_property": ["r²SCAN single point with electric field gradients (9 atoms, 2,916 k-points): 49 s on 16 vCPUs (Intel Xeon).", "r²SCAN single point with electric field gradients on a coarser k-mesh as a check (9 atoms, 1,280 k-points): 4.0 min on 4 vCPUs (Intel Xeon).", "r²SCAN single point (9 atoms, 648 k-points): 16 s on 16 vCPUs (AMD EPYC).", "Together these used 33 vCPU-minutes."]}}